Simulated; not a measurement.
{"formula": "HfAgZn", "space_group": "P4/nmm", "property": "orbital make-up of the electronic states", "method": {"name": "r²SCAN, with Löwdin's projections of the states", "program": "our DFT code", "known_error": "In our tests on 61 crystals, our DFT code and VASP agreed within 0.05 eV on a centre and 1 point on a share nine times in ten, but another choice of orbitals often changes a share by 10 to 60% of itself, and typically moves a centre by 0.1 eV, or by 0.3 for an early metal's d and 0.7 for a metal's p."}, "notes": ["Our DFT code projects the states on free atoms' orbitals, made orthogonal by Löwdin's method, and our own script averages over energy, so counts and shares are approximate.", "A shell's centre is the mean energy of the middle 80% of its filled states, over all its element's atoms, and its marks are the means around their 10% and 90% points. Its count includes its share of the bonds, so a formally empty shell has one too.", "In our tests against measurement (in arXiv:1505.05245 and arXiv:2007.11150), r²SCAN put the d states of Zn and Cd 1.6 to 3.2 eV too high.", "Energies are from the Fermi level, and states are counted down to −12 eV, or −17 for Hf 5d and Zn 3d. A shell may have gaps between its marks, so its centre is a mean and needn't be a level. Weight in a distant band can pull a mark far out, and the centre too.", "Densities of states are of both spins, and are converged to about 5%, except beside narrow peaks and in dips. Those at the Fermi level are averaged over about 0.1 eV, so beside a steep edge they take in its tail.", "These states are calculated without spin–orbit coupling, which would split Hf 5d."], "caution": "Some of these results are doubtful; see the notes after them.", "structure": {"origin_choice": 2, "cell": {"a": 3.156, "c": 10.69}, "sites": [["Hf", "2c", 0.25, 0.25, 0.0992], ["Ag", "2c", 0.25, 0.25, 0.4146], ["Zn", "2c", 0.25, 0.25, 0.7228]], "relaxed_in": "r²SCAN", "starting_structure": "a calculated one from the Alexandria database"}, "values": {"filled_shells": {"Hf 5d": {"electrons_per_atom": 3.3, "centre_eV": -1.9, "lower_mark_eV": -4.5, "upper_mark_eV": -0.4}, "Ag 4d": {"electrons_per_atom": 9.9, "centre_eV": -4.98, "lower_mark_eV": -6.4, "upper_mark_eV": -3.8}, "Zn 3d": {"electrons_per_atom": 10.0, "centre_eV": -7.58, "lower_mark_eV": -7.8, "upper_mark_eV": -7.0}}, "states_at_the_fermi_level_per_eV_per_atom": 0.44, "mean_states_per_eV_per_atom_in_ranges_from_the_fermi_level": {"−1.5 to 0 eV": 0.56, "−0.3 to 0 eV": 0.54, "0 to 0.3 eV": 0.44, "0 to 1.5 eV": 0.48}, "shares_at_the_fermi_level_percent": {"Hf 5d": 56, "Ag 4d": 4, "Zn 3d": 1, "the rest": 40}, "states_at_the_fermi_level_per_eV_per_atom_of_its_element": {"Hf 5d": 0.74, "Ag 4d": 0.048, "Zn 3d": 0.011}}, "ground_state": {"method": "r²SCAN", "program": "our DFT code", "energy_above_hull_meV_per_atom": 76, "magnetic_order": "none"}, "notes_on_the_results": {"notes": ["Within 1.5 eV of the Fermi level the density of states, per eV and atom and averaged over about 0.1 eV, is highest (1.09) at −1.35 eV. It stays above half of that from −1.58 to −1.07 eV, which reaches beyond those 1.5 eV. Within 1.5 eV of the Fermi level it is lowest (0.30) at −0.75 eV.", "The rest of the states lies in shells that aren't named, such as most elements' outer s, or in no orbital, as between the atoms. At the Fermi level it is so large that the named shells are a poor description. Most metals' empty p shells aren't projected on, so their neighbours' counts and shares take in part of that weight."]}, "run_times": {"this_property": ["Our DFT code, r²SCAN single point with density of states (6 atoms, 484 k-points, 2,646-point k-mesh for the density of states): 35 s on 4 vCPUs (AMD EPYC)."]}}